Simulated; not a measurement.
{"formula": "Sc5PtAu2", "space_group": "Pbam", "property": "relaxed structure and formation energy", "method": {"name": "r²SCAN", "program": "our DFT code", "known_error": "On alloys and other crystals with few anions or none in our tests, it missed measured formation enthalpies by 0.05 eV per atom and volumes by 1.5% on average. Its competing phases and elements may have used any of our builds. Put on one zero, their energies agreed within 0.13 meV per atom in nine of ten, but about one magnetic run in fifty ended in another state."}, "notes": ["A learned potential took the relaxation's first steps, and DFT finished it. No distortion of lower symmetry was looked for, except any that an order of spins or orbitals brings, so the crystal may be unstable against one.", "The values with spin–orbit coupling rest on a further run, with no atom moved. All the others leave it out. In our tests on six compounds, our DFT code and VASP differed by 0.01 eV per atom on average in the coupling's effect on the formation energy.", "The hull is built from a list of measured and predicted phases of these elements, in the same method. Most of those were relaxed by a learned potential and then loosely by DFT, which in a few left the potential's cell as it was.", "In our tests the cohesive energies of 22 transition metals missed by 0.4 eV per atom on average, and a compound carries its elements' errors in proportion.", "The states at the Fermi level are averaged over about 0.1 eV.", "A label such as Sc1 counts that element's sites, in the structure's order.", "The formation energy is relative to hcp Sc (ferromagnetic in r²SCAN, unlike the real metal; the moments lower that metal by about 40 meV per Sc atom), fcc Pt and fcc Au.", "Our list of phases has no other structure of this formula, so none was compared."], "values": {"formation_energy_eV_per_atom": -0.844, "energy_above_hull_meV_per_atom": 32, "cohesive_energy_eV_per_atom": 4.93, "band_gap_eV": 0.0, "states_at_fermi_level_per_eV_per_atom": 0.76, "unenhanced_sommerfeld_coefficient_mJ_per_K2_per_mol_of_atoms": 1.79, "density_g_per_cm3": 8.25, "volume_Å3_per_atom": 20.49, "magnetic_order": "none", "formation_energy_with_spin_orbit_eV_per_atom": -0.868, "band_gap_with_spin_orbit_eV": 0.0, "states_at_fermi_level_with_spin_orbit_per_eV_per_atom": 0.77, "dimensions_of_bonding": 3, "is_polar": false, "nearest_neighbours_Å": {"Sc–Pt": 2.58, "Sc–Au": 2.7}, "neighbours": {"Sc1": "4 Au at 2.92 Å, 2 Pt at 3.19 Å and 8 Sc (2 at 3.26, 2 at 3.29 and 4 at 3.31 Å)", "Sc2": "1 Pt at 2.58 Å, 4 Au (2 at 2.96 and 2 at 3.13 Å) and 8 Sc at 3.26 to 3.38 Å", "Sc3": "3 Au (1 at 2.70, 1 at 2.83 and 1 at 3.17 Å), 2 Pt at 2.78 Å and 7 Sc at 3.06 to 3.38 Å", "Pt": "8 Sc (2 at 2.58, 4 at 2.78 and 2 at 3.19 Å) [distorted cube]", "Au": "9 Sc at 2.70 to 3.17 Å"}, "shortest_distances_of_other_pairs_Å": {"Au–Au": 3.53, "Pt–Au": 3.92}, "lowest_mixture_of_other_formulas": [{"formula": "Sc2Au", "space_group": "Pnma", "share_of_atoms": 0.375, "formation_energy_eV_per_atom": -0.715, "structure_is_from": "the Materials Project"}, {"formula": "Sc2Pt", "space_group": "Pnma", "share_of_atoms": 0.375, "formation_energy_eV_per_atom": -1.047, "structure_is_from": "the Materials Project"}, {"formula": "ScAu", "space_group": "Cmcm", "share_of_atoms": 0.25, "formation_energy_eV_per_atom": -0.86, "structure_is_by_analogy": true}], "energy_above_that_mixture_meV_per_atom": 32}, "structure": {"cell": {"a": 6.385, "b": 11.051, "c": 4.645}, "sites": [["Sc", "2a", 0, 0, 0], ["Sc", "4g", 0.1533, 0.2839, 0], ["Sc", "4h", 0.1711, 0.597, 0.5], ["Pt", "2c", 0, 0.5, 0], ["Au", "4h", 0.0823, 0.8477, 0.5]], "relaxed_in": "r²SCAN", "before_relaxation": {"source": "a calculated one from the Alexandria database", "space_group": "Pbam", "cell": {"a": 6.371, "b": 11.16, "c": 4.662}, "sites": [["Sc", "2a", 0, 0, 0], ["Sc", "4g", 0.152, 0.2823, 0], ["Sc", "4h", 0.1687, 0.5973, 0.5], ["Pt", "2c", 0, 0.5, 0], ["Au", "4h", 0.0855, 0.848, 0.5]]}}, "notes_on_the_results": {"notes": ["The ScAu in the mixture lies 5 meV per atom below a measured form, which is in space group Pm-3m (COD 1510291).", "No lower state came from starting with parallel or opposed spins."]}, "run_times": {"relaxation_and_ground_state": ["The learned potential PET-MAD, first guess at the structure, which DFT may not use (16 atoms): 12 s on 4 vCPUs (Intel Xeon).", "Our DFT code, r²SCAN single point, 3 runs (16 atoms): from 31 s (126 k-points, light settings) to 40 s (30 k-points, spin-polarised) on 4 vCPUs (Intel Xeon), summing to 1.8 min.", "Our DFT code, r²SCAN single point, 9 runs: from 9 s (16 atoms, 96 k-points, spin-polarised, light settings) to 27 s (16 atoms, 288 k-points) on 16 vCPUs, summing to 2.6 min.", "Our DFT code, r²SCAN relaxation, 2 runs (16 atoms): 29 s (288 k-points, 4 steps) and 58 s (120 k-points, 6 steps) on 16 vCPUs.", "Our DFT code, r²SCAN single point with band energies (16 atoms, 140 k-points, bands at 150 k-points): 15 s on 16 vCPUs (AMD EPYC).", "Our DFT code, r²SCAN single point with density of states (16 atoms, 64 k-points, 512-point k-mesh for the density of states): 20 s on 16 vCPUs (AMD EPYC).", "Our DFT code, r²SCAN+SOC single point with density of states (16 atoms, 64 k-points, 512-point k-mesh for the density of states): 48 s on 16 vCPUs (AMD EPYC).", "Together these used 95 vCPU-minutes."]}}